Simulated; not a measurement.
{"formula": "TiRh3", "space_group": "Pm-3m", "property": "relaxed structure and ground state", "method": {"name": "SCAN", "program": "VASP 6.6.1", "in_general": "The crystal is relaxed with density functional theory in VASP, a plane-wave PAW code, using SCAN, a meta-GGA functional, with spin. DFT starts from a learned potential's guess (PET-MAD or PET-OMat) where that lies near the starting structure, and from the starting structure too where the guess goes far. A few collinear magnetic orders are tried wherever a moment survives, and the relaxation keeps the starting symmetry unless such an order lowers it. All this is at 0 K, for perfectly ordered crystals, without zero-point energy, spin–orbit coupling, a Hubbard U or long-range dispersion forces. VASP gives the energies, forces and stresses, and our own optimiser moves the atoms and the cell, with the stress corrected for the finite cutoff."}, "structure": {"cell": {"a": 3.806}, "sites": [["Ti", "1a", 0, 0, 0], ["Rh", "3c", 0, 0.5, 0.5]], "relaxed_in": "SCAN", "starting_structure": "a measured one from the Crystallography Open Database", "before_relaxation": {"space_group": "Pm-3m", "cell": {"a": 3.822}, "sites": [["Ti", "1a", 0, 0, 0], ["Rh", "3c", 0, 0.5, 0.5]]}}, "values": {"volume_Å3_per_atom": 13.78, "density_g_per_cm3": 10.74, "formation_energy_eV_per_atom": -0.716, "band_gap_eV": 0.0, "magnetic_order": "none"}, "measured": ["Measured at an unlisted temperature: a = 3.822 Å (Transactions of the American Institute of Mining, Metallurgical and Petroleum Engineers 215, 976, 1959; COD 1537861). The relaxed volume is 1.2% smaller."], "notes_on_the_results": {"notes": ["Relaxed TiRh₃: space group Pm-3m, 4 atoms in the primitive cell, 13.78 Å³ per atom, 10.74 g/cm³", "Neighbours: Ti has 12 Rh at 2.69 Å [cuboctahedron]. Rh has 4 Ti at 2.69 Å and 8 Rh at 2.69 Å [cuboctahedron]. The shortest Ti–Ti distance is 3.81 Å.", "Formation energy: −0.716 eV per atom, from ω-Ti (space group P6/mmm, ferrimagnetic in SCAN, unlike the real metal; SCAN puts this form 27 meV per atom lower than hcp Ti) and fcc Rh (space group Fm-3m).", "Magnetism: no moments. No lower state came from starting with parallel spins.", "Band gap (SCAN): none, so it is a metal. The density of states at the Fermi level, averaged over about 0.1 eV, is 0.79 per eV per atom."]}, "run_times": {"this_calculation": ["VASP, SCAN single point, 3 runs (4 atoms, light settings): from 37 s (5×5×5 k-mesh, spin-polarised) to 77 s (500 k-points, spin-polarised) on 4 vCPUs (AMD EPYC), summing to 2.6 min.", "The learned potential PET-OMat, finite-difference Hessian to precondition DFT's relaxation, 2 runs (4 atoms): 7 to 8 s each on 4 vCPUs.", "VASP, SCAN relaxation (4 atoms, 500 k-points, 3 steps): 1.9 min on 4 vCPUs (AMD EPYC).", "VASP, SCAN relaxation (4 atoms, 2,048 k-points, 3 steps): 2.0 min on 16 vCPUs (AMD EPYC).", "VASP, SCAN single point with band energies (4 atoms, 864 k-points, bands at 85 k-points): 1.9 min on 4 vCPUs (AMD EPYC).", "Together these used 59 vCPU-minutes."]}}